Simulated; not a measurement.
{"formula": "Rb3UF8", "space_group": "I4/mmm", "property": "effective masses", "method": {"name": "r²SCAN+U without spin–orbit coupling or phonons, as the bare bands' conductivity masses, averaged over each edge's carriers at 300 K", "program": "The DFT code and BoltzTraP2 26.3.1"}, "notes": ["A carrier's mass is the harmonic mean over directions.", "The distance to the next band is the least at one k-point, among the states within 0.1 eV of the edge.", "The masses are averaged over magnetic domains.", "A density-of-states mass is that of one band with both spins which would hold as many carriers.", "The moments are held in their order, which a real crystal may have lost at 300 K. Another order, even of nearly the same energy, can halve or double a heavy mass.", "Values are capped at 50 mₑ. A heavier mass is only rough, and the interpolation's noise can make it far too light.", "These masses can depend strongly on the U, and with the same U two codes differed by a quarter in one of our tests. Real carriers in such a crystal may hop as small polarons, which are left out.", "In reality an actinide's 5f bands are much changed by spin–orbit coupling and by correlation, which are left out, so the figures for any edge that is made of them are only a rough guide.", "Coordinates of k are in the reciprocal axes of the conventional cell.", "The remaining notes are on the crystal's structure and ground state.", "The ground state's moments on uranium are the spins alone, without the orbital moments that spin–orbit coupling brings. The real moments on uranium, and their order, may be quite different, or they may vanish.", "In our tests on UO₂, CeO₂ and CeF₃, the gap in r²SCAN+U was about 1 to 3 eV too narrow (against the measured gaps in Chen and Kaltsoyannis, J. Phys. Chem. C 126, 11426, 2022; Lukens et al., Chemical Science, 2023; and Itoh et al., Journal of Luminescence, 2009).", "With spin–orbit coupling a gap in r²SCAN+U is usually too narrow, so it needn't be nearer the real one than the gap without.", "r²SCAN+U can choose the wrong magnetic order, or give one to a crystal that really has none."], "caution": "Some of these results are doubtful; see the notes after them.", "structure": {"cell": {"a": 6.163, "c": 12.165}, "sites": [["Rb", "2a", 0, 0, 0], ["Rb", "4d", 0, 0.5, 0.25], ["U", "2b", 0, 0, 0.5], ["F", "16m", 0.2062, 0.2062, 0.3952]], "relaxed_in": "r²SCAN+U (U = 1 eV on uranium)", "starting_structure": "a calculated one from the Alexandria database"}, "values": {"electron_mass_mₑ": "over 50", "electron_masses_by_direction_mₑ": {"in the ab plane": "over 50", "along c": "over 50"}, "electron_density_of_states_mass_mₑ": 28, "effective_density_of_conduction_states_at_300_K_per_cm3": 3.8e+21, "conduction_bottom_at": "zone-boundary point k = (0.5, 0, 0.5)", "distance_to_the_next_conduction_band_of_its_spin_eV": 0.0, "distance_to_the_conduction_bottom_of_the_other_spin_eV": 0.71, "hole_mass_mₑ": "over 50", "hole_masses_by_direction_mₑ": {"in the ab plane": "over 50", "along c": "over 50"}, "hole_density_of_states_mass_mₑ": 21, "effective_density_of_valence_states_at_300_K_per_cm3": 2.4e+21, "valence_top_at": "Γ", "distance_to_the_next_valence_band_of_its_spin_eV": 2.08, "distance_to_the_valence_top_of_the_other_spin_eV": 2.1}, "ground_state": {"method": "r²SCAN+U", "program": "dft", "energy_above_hull_meV_per_atom": 0, "magnetic_order": "ferromagnetic", "kind_of_order_is_decided_in_this_method": false}, "notes_on_the_results": {"notes": ["Electrons, whose edge lies at the zone-boundary point k = (0.5, 0, 0.5): 150 mₑ in the ab plane and 920 along c, with a harmonic mean of 210. Their density-of-states mass, that of one band with both spins which would hold as many carriers as all their valleys do, is 28.4 mₑ. At the edge's own wavevector, the next band of its spin lies 0.04 eV higher. Among the states within 0.1 eV of the edge, that vertical distance falls to zero. The other spin's edge lies about 0.71 eV higher.", "Holes, whose edge lies at Γ: 140 mₑ in the ab plane and 810 along c, with a harmonic mean of 190. Their density-of-states mass, that of one band with both spins which would hold as many carriers as all their valleys do, is 21.1 mₑ. At the edge's own wavevector, the next band of its spin lies 2.12 eV lower. Among the states within 0.1 eV of the edge, that vertical distance falls to about 2.08 eV. The other spin's edge lies about 2.10 eV lower.", "HSE06 puts the conduction bottom at Γ, so the electrons' masses may differ from these.", "The gap of these bands, 1.70 eV, is well under HSE06's, 3.40, so their edges may be other states than the real ones, or have other shapes.", "The remaining notes are on the crystal's structure and ground state.", "The magnetic order is undecided, since the lowest states are too close to rank with confidence."], "on_the_method": {"known_error": "We have no test on magnets or on bands as narrow as its electrons' and holes', whose masses depend strongly on the functional and the U, and whose real carriers often hop as small polarons."}}, "run_times": {"this_property": ["r²SCAN+U single point with band energies, 4 runs (12 atoms, 6×6×6 k-mesh, spin-polarised): from 13 s (bands at 40 k-points) to 73 s (bands at 320 k-points) on 16 vCPUs, summing to 2.8 min.", "BoltzTraP2, band interpolation and Boltzmann transport (12 atoms, 4 bands, 48 irreducible k-points): 3 s on 4 vCPUs (AMD EPYC).", "Together these used 45 vCPU-minutes."]}}